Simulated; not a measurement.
{"formula": "Ho2CuGe4O12", "space_group": "P-1", "property": "refractive index and optical absorption", "method": {"name": "r²SCAN by independent particles, moved to HSE06's gap, without excitons, local fields, phonons or spin–orbit coupling", "program": "our DFT code", "known_error": "We have no test on magnets or with 4f electrons held in the core, and in our tests on 54 other crystals with direct gaps over 1.2 eV, it missed the refractive index measured below the gap by 3% on average."}, "notes": ["The onsets share the error of HSE06's gap. In our tests on nine magnetic oxides of copper, HSE06's gap was always wider than the measured one, by 1.4 eV on average.", "Coordinates of k are in the reciprocal axes of the conventional cell.", "The remaining notes are on the crystal's structure and ground state.", "Ho is calculated as trivalent, with its 4f electrons held in the core, so their moment and levels are left out. Its PAW file is pslibrary's, regenerated with an added f projector that was set by agreement with VASP.", "r²SCAN can choose the wrong magnetic order, or give one to a crystal that really has none."], "caution": "Some of these results are doubtful; see the notes after them.", "values": {"refractive_index_at_long_wavelengths": 1.74, "electronic_permittivity": 3.02, "refractive_index_at_589_nm": 1.76, "refractive_index_at_589_nm_by_polarisation": {"at 33° from b": 1.71, "at 23° from c": 1.77, "at 50° from a": 1.78}, "birefringence_at_long_wavelengths": 0.065, "birefringence_at_589_nm": 0.07, "abbe_number": 57, "onset_of_direct_absorption_at_1_per_μm_eV": 5.33, "onset_above_band_gap_eV": 1.04, "onset_of_direct_absorption_at_10_per_μm_eV": 5.89, "direct_absorption_at_589_nm_per_μm": 0, "efficiency_of_an_ideal_solar_cell_0.5_μm_thick_by_direct_absorption_percent": 0.0}, "structure": {"cell": {"a": 4.922, "b": 7.168, "c": 7.874, "alpha": 66.52, "beta": 87.27, "gamma": 77.44}, "sites": [["Ho", "2i", 0.0471, 0.7687, 0.453], ["Cu", "1a", 0, 0, 0], ["Ge", "2i", 0.42, 0.3823, 0.7941], ["Ge", "2i", 0.4611, 0.1654, 0.2238], ["O", "2i", 0.2174, 0.4229, 0.6042], ["O", "2i", 0.2268, 0.065, 0.3895], ["O", "2i", 0.2479, 0.0093, 0.7969], ["O", "2i", 0.2525, 0.7735, 0.1931], ["O", "2i", 0.2669, 0.3038, 0.0103], ["O", "2i", 0.4111, 0.6565, 0.7129]], "relaxed_in": "r²SCAN", "starting_structure": "a measured one from the Crystallography Open Database"}, "ground_state": {"method": "r²SCAN", "program": "our DFT code", "energy_above_hull_meV_per_atom": 27, "magnetic_order_without_4f_moments": "ferromagnetic", "kind_of_order_is_decided_in_this_method": false}, "notes_on_the_results": {"notes": ["Every transition is moved up by 2.39 eV, which makes the least direct gap 4.60 eV, as in HSE06. The band gap in HSE06 is 4.30 eV, and without a phonon or the flip of a spin nothing is absorbed between the two.", "The transition across r²SCAN's least direct gap, at a point near k = (−0.11, 0.15, 0.47), is weak: its Kane energy 2|p|²/m is 0.01 eV, as a mean over polarisations. No transition at that point up to 3.0 eV higher has a mean Kane energy of 1 eV.", "Direct absorption that is under 1 per μm, but can still matter in a thick piece, begins at the least direct gap of 4.60 eV.", "Some polarisation reaches 1 per μm at 4.64 eV, and each has done so by 5.45 eV. But they don't all reach it at once until 5.63 eV.", "Up to 12 eV, the mean ε₂, smoothed, has a peak of 0.75 at 6.0 eV.", "The shift exceeds the gap that it corrects, so the strength of the absorption near the edge is uncertain. Where that absorption is strong, the index is uncertain too, even at long wavelengths. In a magnet one shift for all transitions is crude, and those within an ion's own shell, which colour many such crystals, are missing. The 4f electrons of Ho are held in the core, so every transition from or to them is missing, and the real crystal can absorb light below these onsets.", "The remaining notes are on the crystal's structure and ground state.", "The magnetic order is undecided, since the lowest states are too close to rank with confidence.", "The gap depends on the order: in r²SCAN and on the same k-points, another state, with opposed spins and no net moment, has a gap that is 0.08 eV wider.", "Without a U, the gap in r²SCAN of a compound with moments on an open d shell can be several times too narrow."]}, "run_times": {"this_property": ["Our DFT code, HSE06 single point with band energies (19 atoms, 40 k-points, bands at 6 k-points, spin-polarised): 8.1 min on 16 vCPUs (AMD EPYC).", "Our DFT code, r²SCAN single point with independent-particle optics, 2 runs (19 atoms, 192 k-points, spin-polarised): 56 s (1 k-point for the optics, 37 empty bands) and 11 min (65 empty bands) on 16 vCPUs (AMD EPYC).", "Together these used 5.4 vCPU-hours."]}}